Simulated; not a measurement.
{"formula": "ZnCoF4", "space_group": "C2/c", "property": "relaxed structure and formation energy", "method": {"name": "r²SCAN+U (U = 2.3 eV on Co)", "program": "dft", "known_error": "On oxides and halides with a U in our tests, it missed measured formation enthalpies by 0.03 eV per atom and volumes by 1% on average. Its competing phases and elements may have used any of our builds. Put on one zero, their energies agreed within 0.13 meV per atom in nine of ten, but about one magnetic run in fifty ended in another state."}, "notes": ["The hull is built from a list of measured and predicted phases of these elements, in the same method. Most of those were relaxed by a learned potential and then loosely by DFT, which in a few left the potential's cell as it was.", "The energies of the metals with a U, and of O₂, F₂ and Cl₂, each have a shift that is fitted to measured formation enthalpies.", "In our tests on fluorides of Cr and Co, the method favoured the metal's higher valence by about 0.2 eV per metal atom, which bears on the energy above the hull.", "A label such as F1 counts that element's sites, in the structure's order.", "The formation energy is relative to hcp Zn, Co's fitted energy and F₂'s fitted energy.", "Its gap is called direct or indirect in the zone of the magnetic cell, which is twice as large as the crystal's primitive cell and folds its bands.", "In our tests on five chlorides and bromides, the gap in r²SCAN with a U was up to 1.5 eV too narrow. We have tested no fluoride, whose gap may be several eV too narrow.", "r²SCAN+U can choose the wrong magnetic order, or give one to a crystal that really has none."], "caution": "Some of these results are doubtful; see the notes after them.", "values": {"formation_energy_eV_per_atom": -2.416, "energy_above_hull_meV_per_atom": 68, "band_gap_eV": 3.93, "gap_is_direct": false, "least_direct_gap_eV": 3.99, "density_g_per_cm3": 5.08, "volume_Å3_per_atom": 10.9, "magnetic_order": "antiferromagnetic", "kind_of_order_is_decided_in_this_method": true, "net_moment_μB_per_formula_unit": 0.0, "dimensions_of_bonding": 3, "is_polar": false, "nearest_neighbours_Å": {"Zn–F": 1.96, "Co–F": 2.01}, "neighbours": {"Zn": "6 F (2 at 1.96, 2 at 2.06 and 2 at 2.11 Å) [ZnF₆ octahedron, angles 73 to 111°]", "Co": "8 F (6 at 2.01 to 2.25 and 2 at 2.56 Å) [distorted CoF₈ cube]", "F1": "2 Co at 2.01 and 2.56 Å and 2 Zn at 2.06 and 2.11 Å", "F2": "1 Zn at 1.96 Å and 2 Co at 2.09 and 2.25 Å"}, "shortest_distances_of_other_pairs_Å": {"Zn–Zn": 3.35, "Zn–Co": 3.43, "Co–Co": 3.6}, "lowest_mixture_of_other_formulas": [{"formula": "CoF2", "space_group": "P4_2/mnm", "share_of_atoms": 0.5, "formation_energy_eV_per_atom": -2.363, "structure_is_from": "the Materials Project"}, {"formula": "ZnF2", "space_group": "P4_2/mnm", "share_of_atoms": 0.5, "formation_energy_eV_per_atom": -2.605, "structure_is_from": "the Materials Project"}], "energy_above_that_mixture_meV_per_atom": 68}, "structure": {"cell": {"a": 10.962, "b": 5.178, "c": 5.006, "beta": 112.91}, "sites": [["Zn", "4e", 0, 0.2149, 0.25], ["Co", "4c", 0.25, 0.25, 0], ["F", "8f", 0.1134, 0.0735, 0.6562], ["F", "8f", 0.1383, 0.4285, 0.2032]], "relaxed_in": "r²SCAN+U (U = 2.3 eV on Co)", "before_relaxation": {"source": "a calculated one from the Alexandria database", "space_group": "C2/c", "cell": {"a": 11.329, "b": 5.074, "c": 5.121, "beta": 116.04}, "sites": [["Zn", "4e", 0, 0.2462, 0.25], ["Co", "4c", 0.25, 0.25, 0], ["F", "8f", 0.1271, 0.027, 0.5894], ["F", "8f", 0.1278, 0.4727, 0.1714]]}}, "notes_on_the_results": {"notes": ["DFT reaches this structure both by itself and after a learned potential has taken the relaxation's first steps. No distortion of lower symmetry was looked for, except any that an order of spins or orbitals brings, so the crystal may be unstable against one.", "The crystal's relaxation moved far from the starting structure.", "Through its 6 F, Zn shares edges with 2 Zn and 4 Co, and corners with 4 Co. Through its 8 F, Co shares edges with 4 Zn and 4 Co, and corners with 4 Zn.", "Another structure of this formula, one from Alexandria in space group P2_1/c, lies 68 meV per atom below the crystal. That structure has a formation energy of −2.484 eV per atom and 11.6 Å³ per atom, and is listed with 12 atoms in its primitive cell. On its own mesh of k-points, that structure's gap is 3.7 eV in r²SCAN+U (a full calculation may find another magnetic order, and a gap that differs by about 1 eV).", "Occupations of the d shells' natural orbitals, out of 1 for each spin, with U = 2.3 eV on Co: Co, majority 1.00 × 4, 0.99 and minority 1.00 × 2, 0.09, 0.06, 0.03.", "The electrons with a U may settle in several states, and this is the lowest that a search found in this cell."]}, "run_times": {"relaxation_and_ground_state": ["The learned potential PET-OMat, first guess at the structure, which DFT may not use (12 atoms): 9 s on 4 vCPUs (AMD EPYC).", "r²SCAN+U single point, 16 runs: from 5 s (12 atoms, 75 k-points, light settings) to 24 s (24 atoms, 24 k-points, spin-polarised, light settings) on 4 vCPUs (Intel Xeon), summing to 4.7 min.", "r²SCAN+U single point, 7 runs (spin-polarised): from 8 s (24 atoms, 48 k-points, light settings) to 22 s (24 atoms, 50 k-points, light settings) on 16 vCPUs (Intel Xeon), summing to 99 s.", "r²SCAN+U search for the lowest filling of the orbitals, 3 runs (spin-polarised, light settings): from 19 s (12 atoms, 16 k-points) to 2.8 min (12 atoms, 3×3×3 k-mesh) on 4 vCPUs (Intel Xeon), summing to 3.6 min.", "r²SCAN+U relaxation, 4 runs (12 atoms, spin-polarised): from 8 s (75 k-points, 2 steps) to 65 s (75 k-points, 18 steps) on 16 vCPUs, summing to 96 s.", "r²SCAN+U single point with band energies, 2 runs (24 atoms, 150 k-points, spin-polarised): 25 s (bands at 10 k-points) and 50 s (bands at 65 k-points) on 16 vCPUs (Intel Xeon).", "Together these used 1.8 vCPU-hours."]}}